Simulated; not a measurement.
{"formula": "AgCoRuF6", "space_group": "P-31c", "property": "relaxed structure and formation energy", "method": {"name": "r²SCAN+U (U = 2.3 eV on Co)", "program": "dft", "known_error": "On oxides and halides with a U in our tests, it missed measured formation enthalpies by 0.03 eV per atom and volumes by 1% on average. Its competing phases and elements may have used any of our builds. Put on one zero, their energies agreed within 0.13 meV per atom in nine of ten, but about one magnetic run in fifty ended in another state."}, "notes": ["A learned potential took the relaxation's first steps, and DFT finished it. No distortion of lower symmetry was looked for, except any that an order of spins or orbitals brings, so the crystal may be unstable against one.", "The hull is built from a list of measured and predicted phases of these elements, in the same method. Most of those were relaxed by a learned potential and then loosely by DFT, which in a few left the potential's cell as it was.", "The energies of the metals with a U, and of O₂, F₂ and Cl₂, each have a shift that is fitted to measured formation enthalpies.", "In our tests on fluorides of Cr and Co, the method favoured the metal's higher valence by about 0.2 eV per metal atom, which bears on the energy above the hull.", "The formation energy is relative to fcc Ag, Co's fitted energy, hcp Ru and F₂'s fitted energy.", "Our list of phases has no other structure of this formula, so none was compared.", "The calculation leaves out spin–orbit coupling, which is strong on Ru, and can change or remove the moments, and with them the order and any gap.", "r²SCAN+U can choose the wrong magnetic order, or give one to a crystal that really has none."], "caution": "Some of these results are doubtful; see the notes after them.", "structure": {"cell": {"a": 5.383, "c": 10.25}, "sites": [["Ag", "2b", 0, 0, 0], ["Co", "2c", "1/3", "2/3", 0.25], ["Ru", "2d", "2/3", "1/3", 0.25], ["F", "12i", 0.0063, 0.3577, 0.6477]], "relaxed_in": "r²SCAN+U (U = 2.3 eV on Co)", "before_relaxation": {"source": "a calculated one from the Alexandria database", "space_group": "P-31c", "cell": {"a": 5.45, "c": 10.424}, "sites": [["Ag", "2b", 0, 0, 0], ["Co", "2c", "1/3", "2/3", 0.25], ["Ru", "2d", "2/3", "1/3", 0.25], ["F", "12i", 0.0059, 0.3608, 0.6471]]}}, "values": {"formation_energy_eV_per_atom": -1.851, "energy_above_hull_meV_per_atom": 56, "band_gap_eV": 0.85, "gap_is_direct": true, "least_direct_gap_eV": 0.85, "density_g_per_cm3": 4.93, "volume_Å3_per_atom": 14.29, "magnetic_order": "antiferromagnetic", "kind_of_order_is_decided_in_this_method": false, "net_moment_μB_per_formula_unit": 0.0, "dimensions_of_bonding": 3, "is_polar": false, "nearest_neighbours_Å": {"Ru–F": 2.01, "Co–F": 2.05, "Ag–F": 2.44}, "neighbours": {"Ag": "6 F at 2.44 Å [AgF₆ octahedron, angles 85 to 95°]", "Co": "6 F at 2.05 Å [CoF₆ octahedron, angles 79 to 96°]", "Ru": "6 F at 2.01 Å [RuF₆ octahedron, angles 81 to 95°]", "F": "1 Ru at 2.01 Å, 1 Co at 2.05 Å (Ru–F–Co 100°) and 1 Ag at 2.44 Å"}, "shortest_distances_of_other_pairs_Å": {"Co–Ru": 3.11}, "lowest_mixture_of_other_formulas": [{"formula": "Ag2RuF6", "space_group": "P4_2/mnm", "share_of_atoms": 0.5, "formation_energy_eV_per_atom": -1.683, "structure_is_from": "OQMD"}, {"formula": "CoF2", "space_group": "P4_2/mnm", "share_of_atoms": 0.25, "formation_energy_eV_per_atom": -2.363, "structure_is_from": "the Materials Project"}, {"formula": "CoRuF6", "space_group": "P-1", "share_of_atoms": 0.222, "formation_energy_eV_per_atom": -2.137, "structure_is_from": "OQMD"}, {"formula": "Ru", "share_of_atoms": 0.028}], "energy_above_that_mixture_meV_per_atom": 56}, "notes_on_the_results": {"notes": ["Through its 6 F, Ag shares corners with 6 Co and 6 Ru. Through its 6 F, Co shares edges with 3 Ru, and corners with 6 Ag. Through its 6 F, Ru shares edges with 3 Co, and corners with 6 Ag.", "The magnetic order is undecided, since the lowest states are too close to rank with confidence.", "The gap depends on the order: in r²SCAN+U and on the same k-points, another state, with a net moment of 4.0 μB per formula unit, has a gap that is 0.06 eV narrower.", "Occupations of the d shells' natural orbitals, out of 1 for each spin, with U = 2.3 eV on Co: Co, majority 1.00 × 5 and minority 1.00 × 2, 0.09 × 2, 0.03.", "The electrons with a U may settle in several states, and this is the lowest that a search found in this cell.", "The band gap is direct, at Γ.", "The crystal has moments on Ru, which has no U, and in our tests on such compounds the gap in r²SCAN+U was typically a third of HSE06's."]}, "run_times": {"relaxation_and_ground_state": ["The learned potential PET-OMat, first guess at the structure, which DFT may not use (18 atoms): 19 s on 4 vCPUs (Intel Xeon).", "r²SCAN+U single point, 12 runs (18 atoms): from 8 s (75 k-points, light settings) to 20 s (75 k-points, spin-polarised, light settings) on 4 vCPUs (AMD EPYC), summing to 3.1 min.", "r²SCAN+U single point, 11 runs (spin-polarised): from 14 s (18 atoms, 196 k-points) to 31 s (36 atoms, 54 k-points, light settings) on 16 vCPUs (AMD EPYC), summing to 4.4 min.", "r²SCAN+U search for the lowest filling of the orbitals, 2 runs (18 atoms, 12 k-points, spin-polarised, light settings): 25 s to 4.2 min each on 4 vCPUs (AMD EPYC).", "r²SCAN+U relaxation (18 atoms, 75 k-points, spin-polarised, 6 steps): 18 s on 16 vCPUs (AMD EPYC).", "r²SCAN+U single point with band energies, 2 runs (18 atoms, 196 k-points, spin-polarised): 18 s (bands at 3 k-points) and 30 s (bands at 72 k-points) on 16 vCPUs (AMD EPYC).", "Together these used 2.0 vCPU-hours."]}}